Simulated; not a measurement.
{"material": "amorphous Fe₇₀Co₂₀B₁₀", "nominal_atomic_percent": {"B": 10.0, "Co": 20.0, "Fe": 70.0}, "how_its_cells_were_made": "The learned potential PET-OMat-S 1.0 cooled 4 melts of about 100 atoms (starting temperature 2500 to 3000 K) at 68 to 83 K/ps, with its pressure corrected to DFT's, to 45% of their starting temperature, and then to 300 K in a few ps. VASP, in r²SCAN at one k-point, with collinear spin from a ferromagnetic start, then relaxed each glass's atoms and volume at 0 K. So fast a quench leaves more disorder than a real glass has, and the composition may really crystallise or unmix.", "cell": "Number 1 of 4. One cell's values scatter about the glass's.", "atoms_in_the_cell": {"B": 10, "Co": 20, "Fe": 70}, "structure": {"method": "A learned potential's quench, relaxed in r²SCAN by VASP.", "cubic_cell_side_angstrom": 10.375, "positions_angstrom": {"B": [[1.22, 8.11, 7.76], [8.59, 6.39, 5.29], [5.09, 7.52, 7.4], [4.31, 1.1, 0.48], [9.97, 9.5, 5.67], [7.91, 10.25, 8.53], [5.11, 7.37, 4.11], [6.73, 9.46, 5.74], [1.13, 3.97, 6.68], [2.37, 5.17, 9.3]], "Co": [[1.82, 4.5, 2.47], [10.26, 5.95, 3.94], [9.64, 0.03, 2.2], [1.85, 7.32, 4.56], [7.8, 7.2, 3.59], [0.54, 0.61, 6.77], [5.75, 5.86, 0.05], [2.11, 4.96, 5.1], [3.3, 2.7, 1.44], [1.01, 2.44, 8.27], [2.68, 1.65, 9.65], [8.28, 1.3, 0.48], [5.85, 5.47, 3.97], [5.84, 2.16, 0.97], [6.0, 9.17, 3.72], [3.42, 3.3, 3.99], [9.59, 9.16, 7.76], [6.23, 0.86, 4.86], [10.06, 8.38, 3.9], [5.64, 3.84, 7.83]], "Fe": [[4.08, 5.92, 8.38], [1.44, 6.88, 2.36], [4.88, 1.88, 8.85], [8.58, 6.62, 7.55], [4.99, 7.9, 9.63], [1.79, 9.18, 5.88], [3.18, 8.12, 1.16], [8.37, 8.31, 5.8], [6.76, 3.85, 9.99], [1.56, 3.6, 0.11], [3.34, 8.52, 7.7], [4.53, 4.58, 5.86], [1.3, 9.87, 8.93], [4.15, 3.86, 9.91], [7.34, 5.78, 1.8], [0.14, 0.81, 4.49], [8.45, 2.12, 4.22], [6.43, 6.02, 8.16], [1.45, 9.52, 3.08], [8.3, 4.58, 3.97], [9.87, 2.39, 2.2], [10.15, 7.48, 9.24], [9.78, 4.82, 1.9], [7.49, 8.89, 1.81], [2.98, 3.63, 7.73], [0.64, 1.09, 0.39], [3.04, 0.73, 7.35], [9.46, 3.29, 10.1], [2.28, 7.34, 9.43], [9.86, 5.02, 6.15], [6.88, 8.63, 7.78], [5.08, 9.7, 1.51], [5.8, 0.32, 7.36], [8.29, 4.1, 8.02], [6.34, 7.22, 5.76], [3.04, 0.49, 4.61], [1.94, 6.11, 7.21], [7.15, 4.94, 6.02], [4.53, 2.11, 5.95], [3.6, 6.0, 3.32], [9.38, 7.34, 1.52], [8.28, 0.42, 6.48], [7.03, 2.59, 6.3], [0.8, 5.89, 0.31], [8.62, 5.6, 10.01], [3.83, 9.94, 9.54], [1.73, 1.81, 2.93], [7.1, 0.91, 2.49], [9.64, 2.65, 6.41], [7.35, 1.91, 8.65], [0.38, 3.55, 4.25], [2.72, 0.17, 1.4], [0.34, 4.83, 8.49], [7.71, 3.35, 1.83], [0.11, 7.31, 6.17], [5.4, 7.23, 1.99], [4.62, 9.23, 5.78], [0.87, 8.78, 0.78], [7.49, 7.69, 10.04], [8.26, 9.93, 4.13], [3.84, 6.93, 5.72], [6.39, 10.26, 10.01], [1.95, 2.35, 5.72], [4.56, 1.34, 2.94], [9.58, 1.12, 8.71], [3.62, 8.67, 3.51], [9.13, 9.54, 10.24], [3.38, 5.75, 0.75], [5.05, 4.29, 1.97], [6.13, 3.12, 3.95]]}}, "density": {"method": "The volume that VASP's r²SCAN gave after the learned potential's quench.", "known_error": "Against 31 measured amorphous metals it was 3% high on average, and its root-mean-square error in a change was 9%.", "g_per_cm3": 7.73}}